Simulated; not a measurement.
{"material": "amorphous In₅₅Sn₂₉Ga₉Zn₇ oxide", "family": "amorphous oxide semiconductors", "design": {"base": "In", "second": "Zn", "second_percent": 7, "third": "Ga", "third_percent": 9, "fourth": "Sn", "fourth_percent": 29}, "nominal_atomic_percent": {"Ga": 3.45, "In": 21.07, "O": 61.69, "Sn": 11.11, "Zn": 2.68}, "method": "One cell of this glass, which learned potentials quenched from the melt and DFT then relaxed. One cell's values scatter about the glass's. Springs kept the hot anions from pairing. So fast a quench leaves more disorder than a real glass has, and the composition may really crystallise or unmix. VASP then calculated the cells in r²SCAN+rVV10 at one k-point, without spin. A cell counts as relaxed if no force is over 0.15 eV/Å. A learned potential proposes how the ions follow a strain or a field, and directions in which it slides are pinned. That can leave one cell's modulus a fifth too high. The moduli are Voigt's averages, an upper bound. Neighbours are counted within 1.32 times the cation's usual distance to its three nearest anions, and their means are over the cations. The mean bond length averages each kind of bond's median. The formation energy is from the elements' crystals and molecules, whose runs had their own cutoff and k-meshes, with no correction. The electrons' responses are plain r²SCAN's. ε∞ is from our DFT code, by perturbation theory on a 3×3×3 mesh, with the cells as VASP had relaxed them. The ions' part of κ is VASP's, with Born charges from a finite field at one k-point. The spectrum is VASP's, of independent electrons on a 3×3×3 mesh, with the empty bands raised by HSE06's shift. Tauc's line is fitted where α is 30,000 to 200,000 per cm, and no gap is given where it ends well below the cells' lowest transitions. The index is at 633 nm, from our DFT code's ε∞, with that spectrum's dispersion.", "check_against_measurements": {"summary": "Against measurements on dense films and bulk glasses of oxides and oxynitrides, this method's mean error, and its root-mean-square error in a change, were: density 1% low and 5% (45 cases); Young's modulus 18% low and 21% (29 cases); index 1% high and 3% (34 cases); dielectric constant κ 3% low and 37% (76 cases); Tauc gap 13% low and 23% (31 cases, and 1 with no value). Over amorphous materials of all sorts, they were 1% high and 2% for 50 bond lengths, and 1% high and 13% for 53 coordination numbers. No formation energy or thermal conductivity was compared. Those cases had ε∞ from VASP's finite field at one k-point, so the index and κ with our DFT code's ε∞ haven't been compared with measurements.", "properties": {"density": {"bar": "met", "least_change_taken_as_resolved": "12%"}, "Young's modulus": {"bar": "missed, with an error in a change of 21% (23% among films), against a bar of 11% and 64% for predicting no change", "least_change_taken_as_resolved": "26%"}, "refractive index": {"bar": "missed, with an error in a change of 4.1% among films, against a bar of 3.5% and 19% for predicting no change", "least_change_taken_as_resolved": "7%"}, "dielectric constant κ": {"bar": "missed, with an error in a change of 37% (45% among films), against a bar of 15% and 90% for predicting no change", "least_change_taken_as_resolved": "57%"}, "mean bond length": {"bar": "missed, with an error in a change of 2.7% among films, against a bar of 2% and 22% for predicting no change", "least_change_taken_as_resolved": "4%"}, "mean coordination number": {"bar": "missed, with an error in a change of 13% (15% among films), against a bar of 10% and 69% for predicting no change", "least_change_taken_as_resolved": "17%"}}}, "atoms_in_the_cell": {"Ga": 4, "In": 20, "O": 60, "Sn": 11, "Zn": 2}, "density_g_per_cm3": 6.554, "youngs_modulus_gpa": 97.43, "mean_coordination": 5.568, "mean_bond_length_angstrom": 2.1, "formation_energy_ev_per_atom": -1.761, "static_dielectric_constant": 15.854, "refractive_index": 2.161, "bulk_modulus_gpa": 92.02, "shear_modulus_gpa": 36.807, "electronic_dielectric_constant": 4.39, "hse06_gap_between_levels_at_gamma_ev": 2.168, "failures": [], "structure_from_the_learned_potential": {"cubic_cell_side_angstrom": 10.826, "positions_angstrom": {"Ga": [[5.011, 8.214, 0.848], [7.667, 4.305, 8.689], [7.62, 2.313, 0.341], [4.151, 2.137, 9.985]], "In": [[10.156, 0.148, 4.06], [9.069, 1.644, 6.838], [6.471, 10.267, 9.66], [6.455, 6.379, 3.709], [10.098, 3.97, 0.684], [2.714, 0.398, 7.874], [5.14, 4.74, 0.557], [9.822, 7.042, 2.698], [0.153, 4.636, 7.755], [4.472, 4.588, 7.386], [4.868, 0.784, 2.025], [0.707, 8.898, 5.922], [7.728, 6.899, 0.32], [6.679, 9.351, 5.741], [9.42, 9.76, 8.156], [2.434, 5.259, 9.45], [1.819, 2.18, 1.835], [3.303, 0.292, 4.792], [7.755, 2.631, 3.715], [1.43, 8.497, 10.512]], "O": [[6.734, 0.911, 2.858], [8.476, 5.94, 4.067], [0.631, 4.089, 9.715], [4.215, 3.928, 9.475], [10.331, 7.74, 4.583], [1.124, 1.441, 3.589], [10.192, 0.693, 9.088], [2.473, 1.895, 9.125], [4.751, 2.903, 6.222], [6.181, 8.449, 3.83], [3.662, 10.101, 3.061], [0.927, 7.365, 1.717], [1.135, 9.783, 4.106], [7.422, 1.7, 5.55], [2.174, 3.976, 4.516], [10.313, 10.698, 6.338], [0.091, 5.338, 5.756], [0.989, 6.805, 9.388], [8.488, 3.019, 1.831], [4.22, 5.485, 5.377], [3.227, 8.339, 1.031], [0.129, 1.892, 0.57], [8.091, 7.739, 9.212], [5.36, 8.516, 7.259], [6.676, 5.478, 10.003], [5.874, 6.646, 1.551], [2.276, 1.494, 6.111], [5.689, 8.317, 9.921], [8.311, 9.954, 4.499], [9.438, 5.912, 0.963], [3.952, 4.554, 2.439], [4.146, 6.491, 8.433], [6.286, 4.218, 3.822], [2.717, 9.741, 6.427], [3.415, 1.483, 0.748], [9.315, 10.707, 2.161], [10.131, 7.989, 7.256], [9.078, 5.434, 7.866], [2.427, 6.892, 3.722], [10.183, 9.089, 10.078], [9.752, 2.231, 4.707], [2.678, 9.386, 9.042], [0.026, 2.683, 7.117], [7.47, 7.437, 6.39], [1.985, 7.35, 6.593], [5.778, 2.619, 0.415], [2.275, 4.716, 7.324], [5.022, 0.877, 8.782], [3.934, 1.952, 3.538], [6.464, 5.174, 7.483], [1.089, 4.198, 1.833], [3.309, 5.861, 0.349], [7.46, 10.47, 7.706], [7.407, 2.532, 8.021], [7.953, 0.52, 10.715], [1.1, 10.092, 1.079], [8.62, 3.454, 10.061], [5.901, 9.852, 1.166], [5.171, 0.06, 5.874], [8.295, 8.211, 1.821]], "Sn": [[2.143, 5.772, 5.445], [9.228, 6.616, 5.872], [2.32, 5.755, 2.063], [6.013, 1.511, 6.948], [7.452, 9.823, 2.677], [3.448, 8.204, 7.634], [4.371, 3.732, 4.281], [2.068, 8.982, 2.56], [0.881, 2.611, 5.226], [6.387, 7.052, 8.26], [10.069, 0.045, 0.307]], "Zn": [[9.939, 7.064, 9.053], [0.596, 2.143, 9.375]]}}, "structure_relaxed_by_dft": {"cubic_cell_side_angstrom": 10.8, "positions_angstrom": {"Ga": [[5.0, 8.185, 0.866], [7.648, 4.291, 8.659], [7.61, 2.3, 0.337], [4.136, 2.135, 9.962]], "In": [[10.134, 0.162, 4.062], [9.039, 1.595, 6.887], [6.433, 10.242, 9.637], [6.409, 6.352, 3.742], [10.073, 3.973, 0.676], [2.691, 0.406, 7.872], [5.146, 4.732, 0.55], [9.792, 7.017, 2.686], [0.16, 4.638, 7.735], [4.474, 4.58, 7.354], [4.856, 0.778, 2.026], [0.701, 8.877, 5.922], [7.7, 6.914, 0.311], [6.652, 9.332, 5.715], [9.368, 9.681, 8.157], [2.441, 5.237, 9.421], [1.793, 2.151, 1.828], [3.259, 0.296, 4.78], [7.757, 2.63, 3.719], [1.435, 8.475, 10.5]], "O": [[6.728, 0.925, 2.843], [8.446, 5.918, 4.054], [0.632, 4.098, 9.697], [4.221, 3.927, 9.439], [10.324, 7.706, 4.567], [1.128, 1.443, 3.603], [10.158, 0.663, 9.046], [2.446, 1.913, 9.113], [4.734, 2.893, 6.193], [6.162, 8.425, 3.812], [3.658, 10.066, 3.057], [0.917, 7.341, 1.71], [1.135, 9.76, 4.108], [7.421, 1.69, 5.552], [2.178, 3.971, 4.494], [10.275, 10.652, 6.337], [0.097, 5.3, 5.718], [1.016, 6.794, 9.349], [8.469, 3.035, 1.826], [4.237, 5.491, 5.338], [3.214, 8.306, 1.037], [0.111, 1.889, 0.561], [8.079, 7.755, 9.171], [5.351, 8.511, 7.247], [6.672, 5.474, 9.96], [5.872, 6.619, 1.561], [2.246, 1.502, 6.117], [5.678, 8.279, 9.905], [8.297, 9.925, 4.493], [9.416, 5.922, 0.919], [3.952, 4.547, 2.426], [4.144, 6.478, 8.405], [6.282, 4.197, 3.815], [2.704, 9.722, 6.423], [3.401, 1.478, 0.751], [9.295, 10.704, 2.162], [10.119, 7.942, 7.243], [9.054, 5.427, 7.838], [2.439, 6.891, 3.705], [10.168, 9.043, 10.076], [9.726, 2.248, 4.705], [2.679, 9.372, 9.039], [10.798, 2.683, 7.13], [7.456, 7.432, 6.359], [1.993, 7.332, 6.57], [5.766, 2.613, 0.401], [2.28, 4.696, 7.285], [4.984, 0.859, 8.755], [3.92, 1.936, 3.529], [6.46, 5.167, 7.431], [1.079, 4.189, 1.834], [3.313, 5.848, 0.342], [7.434, 10.455, 7.686], [7.353, 2.516, 8.023], [7.936, 0.5, 10.688], [1.102, 10.083, 1.099], [8.621, 3.436, 10.019], [5.889, 9.831, 1.157], [5.143, 0.057, 5.836], [8.298, 8.219, 1.802]], "Sn": [[2.151, 5.764, 5.419], [9.207, 6.593, 5.853], [2.318, 5.738, 2.051], [5.986, 1.496, 6.917], [7.441, 9.813, 2.67], [3.441, 8.194, 7.625], [4.368, 3.713, 4.259], [2.062, 8.95, 2.569], [0.865, 2.634, 5.233], [6.374, 7.034, 8.232], [10.047, 0.037, 0.308]], "Zn": [[9.929, 7.022, 9.059], [0.561, 2.148, 9.332]]}}, "run_times": ["r²SCAN response to a field in our DFT code, 4 runs (97 to 99 atoms): 29 to 33 s each on one H100."]}